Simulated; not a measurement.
{"formula": "Fr2NaPbF6", "space_group": "Fm-3m", "property": "refractive index and optical absorption", "method": {"name": "r²SCAN by independent particles, moved to HSE06's gap, without excitons, local fields, phonons or spin–orbit coupling", "program": "dft", "known_error": "We have no test on magnets, and in our tests on 54 other crystals with direct gaps over 1.2 eV, it missed the refractive index measured below the gap by 3% on average."}, "notes": ["The onsets share the error of HSE06's gap. We have no test on such magnets, and in our tests on 44 magnetic insulators of 3d metals HSE06 missed the measured gap by 0.7 eV on average.", "The remaining notes are on the crystal's structure and ground state.", "Nearly all the compounds of Fr from which the hull is built are copies of like elements' compounds, so a missing competing phase is likelier than usual.", "r²SCAN can choose the wrong magnetic order, or give one to a crystal that really has none."], "caution": "Some of these results are doubtful; see the notes after them.", "structure": {"cell": {"a": 9.213}, "sites": [["Fr", "8c", 0.25, 0.25, 0.25], ["Na", "4a", 0, 0, 0], ["Pb", "4b", 0.5, 0.5, 0.5], ["F", "24e", 0.2551, 0, 0]], "relaxed_in": "r²SCAN", "starting_structure": "a guess, made by putting other elements into another crystal's structure, with its cell estimated from like compounds, by learned potentials and a fit to DFT's volumes"}, "values": {"refractive_index_at_long_wavelengths": 1.75, "electronic_permittivity": 3.06, "refractive_index_at_589_nm": 1.53, "abbe_number": null, "onset_of_direct_absorption_at_1_per_μm_eV": 1.52, "onset_above_band_gap_eV": 0.27, "onset_of_direct_absorption_at_10_per_μm_eV": 1.52, "direct_absorption_at_589_nm_per_μm": 0, "efficiency_of_an_ideal_solar_cell_0.5_μm_thick_by_direct_absorption_percent": 6.0}, "ground_state": {"method": "r²SCAN", "program": "dft", "energy_above_hull_meV_per_atom": 27, "magnetic_order": "antiferromagnetic"}, "notes_on_the_results": {"notes": ["Every transition is moved up by 0.88 eV, which makes the least direct gap 1.52 eV, as in HSE06. The band gap in HSE06 is 1.26 eV, and without phonons nothing is absorbed between the two.", "The transition across r²SCAN's least direct gap is weak: its Kane energy 2|p|²/m is 0.18 eV, as a mean over polarisations. No transition at that point up to 3.0 eV higher has a mean Kane energy of 1 eV. But absorption is strong just above that gap, so the transition across the least direct gap doesn't describe the edge.", "Up to 9 eV, the mean ε₂, smoothed by 0.1 eV, has peaks of 1.0 at 4.2 eV, 3.1 at 5.7 eV, 1.4 at 6.7 eV and 1.4 at 7.2 eV.", "The mean index rises by 0.2231 from 656 to 486 nm, for an Abbe number of 2.4, which doesn't count, since the crystal absorbs at or near those wavelengths.", "Sunlight (AM1.5G) offers 37.2 mA/cm² above the band gap of 1.26 eV, of which a film 500 nm thick on a mirror, with no reflection at its front, absorbs 7.1 by direct transitions. With only the radiative loss of a perfect absorber with that gap, a film's efficiency would be 6.0%. That is as uncertain as the absorption near the edge.", "The shift exceeds the gap that it corrects, so the strength of the absorption near the edge is uncertain. Where that absorption is strong, the index is uncertain too, even at long wavelengths. In a magnet one shift for all transitions is crude, and those within an ion's own shell, which colour many such crystals, are missing. Its magnetic order, with its orbitals, has less symmetry than the given structure, and so adds to any difference between polarisations. Domains, or warmth, would average that part out. If p, d or f levels of Pb form a band edge, spin–orbit coupling mixes them, which can brighten a weak or forbidden transition, though not one that parity forbids.", "The order of its spins splits polarisations that the given structure makes alike, so the spread of the onsets is unsure, and the birefringence may owe something to that order.", "The remaining notes are on the crystal's structure and ground state.", "In r²SCAN, a gap as narrow as this crystal's is often half the real one, or less.", "By the formula's charges, its Pb has a partly filled s shell, so in the real crystal those ions may split into two valences, and have no moments. In our tests the lowest forms of BaBiO₃, SrBiO₃ and BiO₂ had two Bi sites and no moments."]}, "run_times": {"this_property": ["HSE06 single point with band energies (20 atoms, 18 k-points, bands at 2 k-points, spin-polarised): 23 s on 32 vCPUs (Intel Xeon).", "r²SCAN single point with independent-particle optics, 2 runs (20 atoms, 256 k-points, spin-polarised): 47 s (1 k-point for the optics, 28 empty bands) and 5.5 min (76 empty bands, k·p interpolation between the k-points) on 16 vCPUs.", "Together these used 1.9 vCPU-hours."]}}